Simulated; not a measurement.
{"formula": "K2SrCr3H12", "space_group": "R-3m", "property": "magnetic ground state among collinear orders", "method": {"name": "r²SCAN", "program": "dft", "known_error": "On metals of V to Ni other than oxides and halides in our tests, it told rightly whether a magnet has a net moment or is an antiferromagnet in 82 of 96, made strong magnets' net moments 14% too large on average, and gave moments to 13 of 22 that have no magnetic order. Its competing phases and elements may have used any of our builds. Put on one zero, their energies agreed within 0.13 meV per atom in nine of ten, but about one magnetic run in fifty ended in another state."}, "notes": ["The moments are spins alone, and a site's is that within a sphere whose radius is about 0.4 of its atom's shortest bond.", "Plain r²SCAN's moments in the antiferromagnetic metals that we tested were about right where the measured ones are large, but 1 to 2 μB too high where those are about 2 μB or less. Plain r²SCAN also gives moments, small or large, to many metals that have no magnetic order.", "r²SCAN puts the magnetic metals Cr, Fe and Co too low in energy beside many of their compounds, so this crystal's energy above the hull may be too high."], "caution": "Some of these results are doubtful; see the notes after them.", "structure": {"cell": {"a": 6.741, "c": 16.586}, "sites": [["K", "6c", 0, 0, 0.3879], ["Sr", "3a", 0, 0, 0], ["Cr", "9d", 0.5, 0, 0.5], ["H", "18h", 0.1286, 0.8714, 0.1471], ["H", "18h", 0.1472, 0.8528, 0.7304]], "relaxed_in": "r²SCAN", "starting_structure": "a calculated one from the Alexandria database"}, "values": {"magnetic_order": "antiferromagnetic", "kind_of_order_is_decided_in_this_method": false, "net_moment_μB_per_formula_unit": 0.0, "site_moments_μB": {"Cr": [2.33, -2.33]}, "list_of_orders": [{"order": "the ground state's order (spins opposed in none of the Cr–Cr pairs at 3.37 Å, none at 5.84 Å and all at 5.86 Å)", "energy_meV_per_magnetic_atom": -1.4}, {"order": "parallel spins", "energy_meV_per_magnetic_atom": 0}, {"order": "spins opposed in 1/3 of the Cr–Cr pairs at 3.37 Å, 2/3 at 5.84 Å and 2/3 at 5.86 Å", "energy_meV_per_magnetic_atom": 11.0}, {"order": "spins opposed in 1/3 of the Cr–Cr pairs at 3.37 Å, 2/3 at 5.84 Å and 1/3 at 5.86 Å", "energy_meV_per_magnetic_atom": 11.6}]}, "ground_state": {"method": "r²SCAN", "program": "dft", "energy_above_hull_meV_per_atom": 27}, "notes_on_the_results": {"notes": ["By their coarse meshes of k-points, the list's energies can be several meV off.", "The magnetic order is undecided, since the lowest states are too close to rank with confidence. One of them has a net moment of 10.0 μB per formula unit, and the values are for another. Spins are parallel out to 5.84 Å, and opposed in all of the Cr–Cr pairs at 5.86 Å and in none at 6.74 Å. The spins form alternating (001) layers, 5.5 Å apart.", "This is the lowest state found from nine collinear starts. The list's distances and energies, per Cr, are from rougher runs with fewer k-points, on the structure relaxed from parallel spins. With the full k-points, and relaxed only where that promised a gain, this state lies 1.4 meV per Cr below parallel spins. Relaxing this order promised next to no gain, so its structure is the one to which the parallel start relaxed. The list leaves out further states, from +21 up."]}}